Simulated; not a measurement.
{"step": "CH3* → CH2* + H*", "face": "CoAl(110)", "about": "Part of a network of reactions for the thermal atomic layer deposition of CoAl on itself. The slab was cut from the crystal at rev-vdW-DF2's lattice (a = 2.839 Å), and is 6.2 Å thick, with its lowest 50% of atoms held and Al and Co outermost. It's the face that NiAl and RhAl have lowest in rev-vdW-DF2, and its surface energy is 5% above that of CoAl's own lowest, (210), at the middle of the film's range of chemical potentials. In rev-vdW-DF2's tests of this slab with Cl, CO and an adatom, a finer k-mesh than the energies' moved an energy of adsorption by up to 0.02 eV (0.8%), a wider cell (where the site was the same) by 0.006 eV (0.3%), and more held layers by 0.04 eV (1.9%), where the percentages are of those energies' mean size. The clean slab has no moment in rev-vdW-DF2, but r²SCAN+rVV10 has a magnetic state that is 41 meV an atom lower, which isn't used.", "method": "Plane-wave PAW DFT in our DFT code. rev-vdW-DF2 made the structures and vibrations, from starts that learned potentials proposed, and r²SCAN+rVV10, optB88-vdW and RPBE are single points on those structures. optB88-vdW is close kin to rev-vdW-DF2, so their agreement shows little, and RPBE has no dispersion, so it binds large fragments too weakly. A star marks what is adsorbed. Each fragment is alone in its cell on a clean face, where a film that grows is crowded and rough. Energies are electronic, with no zero-point energy unless they say so. The slab is Al32Co32, with its lowest 32 atoms held, in a cell of 0.91 nm² by 22.5 Å, with a dipole correction. Its k-mesh is 2×2 shifted for structures and 3×3 shifted for energies, which are extrapolated from a Gaussian smearing of 0.2 eV. Each energy had a search for lower electronic states. rev-vdW-DF2's also tested for a magnet, and the other methods have spin only where it found one. Wavenumbers are with the slab held still, so by the reduced mass the stretch of a bond to one of its atoms is too low, by up to about half where that atom is much the lighter. Reactants and products are each at their lowest found, and apart, from runs that aren't among those timed here. Atoms count as bonded within 1.22 times the sum of their covalent radii plus 0.1 Å, and hollows of different stacking aren't told apart.", "search": "The learned potential PET-MAD began 18 scans and 40 guesses with the bonds half made, and refined the lowest, which it also tried at 24 other places. Another learned potential climbed from 32 copies of the lowest tops. DFT tried 1 of the lowest paths, and a lower one may exist. Moves between sites and conformers are taken to be faster than the step. One calculator jumped between all these structures, which is the likely cause of any warning on its trajectory's energy.", "known_errors": ["Against 15 barriers of small molecules on Ru, Rh, Ir and NiAl, derived from measurements (three are those of functionals that match molecular beams, one of them RPBE), the mean absolute error was 0.41 eV (46% of the mean size) in rev-vdW-DF2, 0.50 (55%) in r²SCAN+rVV10, 0.35 (39%) in optB88-vdW and 0.16 (18%) in RPBE. On average rev-vdW-DF2 put the 7 from the gas 0.56 eV (77%) too low, the 5 splittings on the surface 0.29 eV (31%) too low and the 3 recombinations 0.28 eV (22%) too high. In rev-vdW-DF2, 29 differences between them of over 0.2 eV (0.87 on average) were 58% off, and 86% had the right sign. So rev-vdW-DF2 missed our pass mark (0.2 eV and 25%, with differences under 50% off and 85% right in sign). RPBE met it. Trends between faces are barely tested. No measured case had a halogen, a precursor or a large ligand, or was on Mo or a silicide.", "A random 162 steps were searched again on PET-MAD alone, about three times as hard and from another seed. In rev-vdW-DF2 its top was over 0.1 eV lower (about 14% of a typical barrier) in 24, and that much higher in 11. Only 10 of the lower ones were converged saddles that lead to the products, and those were at most 0.5 eV lower.", "As a test of the program alone, VASP made r²SCAN+rVV10 single points on the same structures for 1099 steps of smaller fragments without spin. Its barriers differed from our DFT code's by a mean 0.004 eV (0.6% of their mean size), and by at most 0.03."], "outcome": "The top is a saddle that was converged on DFT's forces, with a negative curvature along its mode. DFT relaxations from its two sides gave the structures before and after it. Those could stop at 0.05 eV/Å, so either may be a shelf and no true minimum.", "top_above_the_reactants_eV": {"rev-vdW-DF2": 0.39, "r²SCAN+rVV10": 0.43, "optB88-vdW": 0.43, "RPBE": 0.44, "range": "0.05 eV, 12% of their mean size (0.04 eV without RPBE)"}, "reaction_energy_eV": {"rev-vdW-DF2": -0.11, "r²SCAN+rVV10": -0.19, "optB88-vdW": -0.01, "RPBE": -0.02, "range": "0.18 eV, of values near zero (0.18 eV without RPBE)", "signs": "too near zero to tell"}, "rates": {"about": "By transition-state theory, at kT/h over the highest in free energy of the top and the two sides, with no tunnelling, diffusion or count of equivalent paths. Where two fragments meet, a constant is per site, and is to be multiplied by both coverages. The adsorbate's atoms vibrate harmonically on a rigid slab, with imaginary modes and those under 50 cm⁻¹ raised to that, which understates the entropy of what is loosely bound.", "°C": [200, 300, 400], "forward": {"rev-vdW-DF2_zero_point_change_to_the_top_eV": -0.11, "rev-vdW-DF2_prefactor_over_the_top_at_300_°C_per_s": "8.2e+12", "log10_rate_constant_per_s": {"rev-vdW-DF2": [9.9, 10.5, 10.9], "r²SCAN+rVV10": [9.5, 10.2, 10.6], "optB88-vdW": [9.4, 10.1, 10.6], "RPBE": [9.4, 10.1, 10.5], "range": [0.5, 0.4, 0.4], "range_without_RPBE": [0.5, 0.4, 0.3]}}, "backward": {"rev-vdW-DF2_zero_point_change_to_the_top_eV": 0.05, "rev-vdW-DF2_prefactor_over_the_top_at_300_°C_per_s": "4.5e+12", "log10_rate_constant_per_s": {"rev-vdW-DF2": [6.8, 7.8, 8.6], "r²SCAN+rVV10": [5.5, 6.8, 7.7], "optB88-vdW": [7.4, 8.3, 9.0], "RPBE": [7.3, 8.2, 8.9], "range": [1.9, 1.5, 1.3], "range_without_RPBE": [1.9, 1.5, 1.3]}}}, "in_rev-vdW-DF2": {"apart": {"CH3*": "C to 1 Al and 2 Co", "CH2*": "C to 2 Al and 2 Co; H to 1 Co", "H*": "H to 2 Co"}, "along_the_path": {"before": {"eV_against_the_top_on_the_structures_mesh": -0.39, "parting_C1–H4_Å": 1.14, "bonded": "C to 1 Al and 2 Co"}, "top": {"eV_against_the_top_on_the_structures_mesh": 0.0, "parting_C1–H4_Å": 1.72, "bonded": "C to 1 Al and 2 Co; H to 1 Co"}, "after": {"eV_against_the_top_on_the_structures_mesh": -0.44, "parting_C1–H4_Å": 2.93, "bonded": "C to 1 Al and 2 Co; H to 2 Co"}}, "at_the_top": {"bonds_to_the_slab_Å": {"C1–Co(s)": [2.01, 2.02], "C1–Al(s)": [2.19], "H4–Co(s)": [1.5]}, "own_bonds_Å": {"C1–H2": 1.12, "C1–H3": 1.1}, "bader_charge_e": -0.7, "bader_charges_e": {"C1": -0.65, "H2": -0.02, "H3": 0.06, "H4": -0.09}, "work_function_eV": {"clean": 5.0, "with_it": 4.71}, "d_band_centre_of_the_bonded_atoms_when_clean_eV": -0.72, "largest_move_of_a_slab_atom_Å": 0.16, "wavenumbers_cm-1": "682i 225 238 308 501 552 760 919 1404 1898 2747 2962", "structure_Å": "C1 0.00 0.00 1.36; H2 0.69 -0.66 1.95; H3 -0.43 0.64 2.15; H4 -1.36 -1.06 1.42; Al(s) 1.37 -0.94 -0.05; Co(s) -1.16 -0.84 -0.06; Co(s) 0.38 1.31 -0.12"}}, "run_times": ["a search for a fragment's poses with the learned potential PET-MAD (68 atoms): 111 s on 16 vCPUs (AMD EPYC).", "a search for a step's saddles with the learned potential PET-MAD (68 atoms): 513 s on 16 vCPUs (AMD EPYC).", "rev-vdW-DF2 search for a saddle and its ends in our DFT code, with the learned potential PET-MAD choosing the steps (68 atoms): 289 s on 16 vCPUs (AMD EPYC).", "rev-vdW-DF2 relaxation of a slab in our DFT code (64 atoms): 17 s on 16 vCPUs (AMD EPYC).", "rev-vdW-DF2 single point on a slab in our DFT code, with a search for lower electronic states, 3 runs (64 to 68 atoms): 11 to 387 s each on 16 vCPUs (AMD EPYC).", "r²SCAN+rVV10 single point on a slab in our DFT code, with a search for lower electronic states, 2 runs (64 to 68 atoms): 62 to 111 s each on 16 vCPUs (AMD EPYC).", "optB88-vdW single point on a slab in our DFT code, with a search for lower electronic states, 2 runs (64 to 68 atoms): 23 to 42 s each on 16 vCPUs (AMD EPYC).", "RPBE single point on a slab in our DFT code, with a search for lower electronic states, 2 runs (64 to 68 atoms): 15 to 26 s each on 16 vCPUs (AMD EPYC).", "searches for saddles and their ends with a learned potential, and not DFT (68 atoms): 13 s on one shared H100.", "rev-vdW-DF2 force constants of an adsorbate by finite differences in our DFT code (68 atoms): 421 s on 16 vCPUs (AMD EPYC)."]}